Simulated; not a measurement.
{"formula": "PtAu2Sn2Sb2", "space_group": "C2/m", "property": "Mössbauer parameters", "of": {"nucleus": "197Au"}, "method": {"name": "r²SCAN", "program": "dft", "known_error": "Those of linear gold(I) were 11 to 38% too small, and those of square-planar gold(III) up to 1.9 mm/s off, most of all where the measured one is near zero."}, "notes": ["Spin–orbit coupling is left out, which can move the gradients at and beside Pt, Au, Sn and Sb. In our tests it moved some heavy elements' by next to nothing, and Bi's in Bi₂Se₃ by over half.", "The line was fitted to shifts from −1.47 to +2.45 mm/s, so one outside that range may be further off."], "values": {"sites": {"Au": {"isomer_shift_mm_per_s": null, "quadrupole_splitting_mm_per_s": 0.6, "Vzz_1e21_V_per_m2": 5.5, "asymmetry": 0.42, "Vzz_axis": "towards a neighbouring Sn"}}}, "structure": {"cell": {"a": 12.838, "b": 4.296, "c": 7.016, "beta": 122.46}, "sites": [["Pt", "2a", 0, 0, 0], ["Au", "4i", 0.2702, 0, 0.285], ["Sn", "4i", 0.373, 0, 0.0255], ["Sb", "4i", 0.1028, 0, 0.4525]], "relaxed_in": "r²SCAN", "starting_structure": "a calculated one from the Alexandria database"}, "ground_state": {"method": "r²SCAN", "program": "dft", "energy_above_hull_meV_per_atom": 77, "magnetic_order": "none"}, "notes_on_the_results": {"notes": ["The parameters are for atoms at rest. Velocities are for the γ ray of 77.3 keV. The splitting has the sign of eQVzz, for the ground level's tabulated quadrupole moment Q of +547 mb (Stone, IAEA, INDC(NDS)-0833, 2021).", "At Au the isomer shift comes out as +2.73 mm/s.", "By Löwdin's projections in the DFT code, Au's d orbitals hold 9.60 electrons, and dxy + dx²−y² − (dxz + dyz)/2 − dz² is −0.01, with z along the axis of Vzz. These counts move charge from anions to cations, so they compare only between sites with like neighbours, and to about 0.03 electron. A positive imbalance makes Vzz more positive, but uneven p orbitals, which aren't counted, often outweigh it.", "The isomer shift is against a source in Pt, from the density at the nucleus by a straight line that is fitted to the measured shifts of 12 sites. It misses those by nearly a fifth of their range, so the shift isn't given as a value."]}, "run_times": {"this_property": ["r²SCAN single point with electric field gradients (7 atoms, 2,400 k-points): 78 s on 16 vCPUs (Intel Xeon).", "r²SCAN single point with electric field gradients on a coarser k-mesh as a check (7 atoms, 1,215 k-points): 2.1 min on 4 vCPUs (Intel Xeon).", "r²SCAN single point (7 atoms, 576 k-points): 16 s on 16 vCPUs (AMD EPYC).", "Together these used 33 vCPU-minutes."]}}